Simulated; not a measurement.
{"formula": "Cs3VO4", "space_group": "Pnma", "property": "relaxed structure and formation energy", "method": {"name": "r²SCAN", "program": "dft", "known_error": "On oxides and halides in our tests, it missed measured formation enthalpies by 0.07 eV per atom and volumes by 1% on average. Its competing phases and elements may have used any of our builds. Put on one zero, their energies agreed within 0.13 meV per atom in nine of ten, but about one magnetic run in fifty ended in another state."}, "notes": ["A learned potential took the relaxation's first steps, and DFT finished it. No distortion of lower symmetry was looked for, except any that an order of spins or orbitals brings, so the crystal may be unstable against one.", "The hull is built from a list of measured and predicted phases of these elements, in the same method. Most of those were relaxed by a learned potential and then loosely by DFT, which in a few left the potential's cell as it was.", "In our tests the cohesive energies of 22 transition metals missed by 0.4 eV per atom on average, and a compound carries its elements' errors in proportion.", "A label such as Cs1 counts that element's sites, in the structure's order.", "The formation energy is relative to bcc Cs, bcc V and O₂ molecules.", "In a chromate or an alkali metal's vanadate, the gap in r²SCAN can be too wide, as four were by 15 to 23% in our tests."], "values": {"formation_energy_eV_per_atom": -2.355, "energy_above_hull_meV_per_atom": 0, "cohesive_energy_eV_per_atom": 4.62, "band_gap_eV": 4.25, "gap_is_direct": true, "least_direct_gap_eV": 4.25, "density_g_per_cm3": 4.6, "volume_Å3_per_atom": 23.16, "magnetic_order": "none", "dimensions_of_bonding": 3, "is_polar": false, "nearest_neighbours_Å": {"V–O": 1.71, "Cs–O": 2.92}, "neighbours": {"Cs1": "6 O at 2.92 to 3.29 Å", "Cs2": "7 O at 3.03 to 3.35 Å [1 more O at 3.92 Å]", "V": "4 O (2 at 1.71, 1 at 1.72 and 1 at 1.73 Å) [VO₄ tetrahedron]", "O1": "1 V at 1.72 Å and 5 Cs (2 at 3.03, 1 at 3.07 and 2 at 3.27 Å)", "O2": "1 V at 1.73 Å and 5 Cs (1 at 2.92, 2 at 3.03 and 2 at 3.11 Å)", "O3": "1 V at 1.71 Å and 5 Cs at 3.10 to 3.35 Å"}, "shortest_distances_of_other_pairs_Å": {"Cs–V": 3.61, "Cs–Cs": 3.78}, "lowest_mixture_of_other_formulas": [{"formula": "Cs4V2O7", "space_group": "C2/m", "share_of_atoms": 0.812, "formation_energy_eV_per_atom": -2.471, "structure_is_by_analogy": true}, {"formula": "Cs2O", "space_group": "R-3m", "share_of_atoms": 0.188, "formation_energy_eV_per_atom": -1.115, "structure_is_from": "the Materials Project"}], "energy_above_that_mixture_meV_per_atom": -139}, "structure": {"cell": {"a": 8.443, "b": 9.217, "c": 9.525}, "sites": [["Cs", "4c", 0.1721, 0.25, 0.006], ["Cs", "8d", 0.0317, 0.5158, 0.2807], ["V", "4c", 0.2293, 0.25, 0.5223], ["O", "4c", 0.0348, 0.25, 0.4679], ["O", "4c", 0.2327, 0.25, 0.7038], ["O", "8d", 0.178, 0.596, 0.9635]], "relaxed_in": "r²SCAN", "before_relaxation": {"source": "a guess, made by putting other elements into another crystal's structure, and relaxing or resizing it with learned potentials", "space_group": "Pnma", "cell": {"a": 8.526, "b": 9.224, "c": 9.484}, "sites": [["Cs", "4c", 0.1748, 0.25, 0.0105], ["Cs", "8d", 0.0299, 0.5162, 0.2825], ["V", "4c", 0.2301, 0.25, 0.5237], ["O", "4c", 0.0346, 0.25, 0.4733], ["O", "4c", 0.238, 0.25, 0.7063], ["O", "8d", 0.1802, 0.5952, 0.9618]]}}, "notes_on_the_results": {"notes": ["Another structure of this formula, one built by analogy with a form of Li₃VO₄, in space group Pmn2_1, lies 55 meV per atom above the crystal.", "The relaxed crystal is itself among the listed phases, one built by analogy with a form of Cs₃RhO₄.", "No moments survive from a start with parallel spins.", "The band gap is direct, at Γ."]}, "run_times": {"relaxation_and_ground_state": ["The learned potential PET-OMat, first guess at the structure, which DFT may not use (32 atoms): 9 s on 4 vCPUs (Intel Xeon).", "r²SCAN single point, 2 runs (32 atoms): 22 s (54 k-points) and 28 s (3×3×3 k-mesh, spin-polarised) on 16 vCPUs (Intel Xeon).", "r²SCAN relaxation (32 atoms, 3×3×3 k-mesh, 5 steps): 25 s on 16 vCPUs (Intel Xeon).", "r²SCAN single point with band energies, 2 runs (32 atoms, 3×3×3 k-mesh): 16 s (bands at 4 k-points) and 41 s (bands at 42 k-points) on 16 vCPUs (Intel Xeon).", "Together these used 36 vCPU-minutes."]}}